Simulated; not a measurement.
{"formula": "Y3MgAu3In2", "space_group": "Amm2", "property": "optical response and colour of a metal", "method": {"name": "r²SCAN", "program": "dft", "known_error": "In our tests on 21 metals, its reflectance near 633 nm missed the measured one by 4 percentage points in the median, but by 19 to 28 in copper, TiN and AuAl₂, and in an earlier test by 38 in VN."}, "notes": ["The spectrum is that of independent particles, without local fields or spin–orbit coupling. The free electrons' damping isn't calculated, but taken as 0.1 eV. The transitions between bands are smeared by 0.1 eV, and their lifetimes, which would smooth peaks and dips, are left out.", "A reflectance is a flat surface's at normal incidence, and the colour is that of its mirror reflection in daylight. They and ε are means over polarisations. The film is free-standing and has that mean ε, and the sunlight is AM1.5G. The sphere is far smaller than the wavelength, and a value for a range is a mean over photon energy.", "r²SCAN puts the filled d bands of Au too high, so any transitions from them begin too low, in a true metal by some tenths of an eV.", "The lowest plasmon is taken as the first energy at which ε₁ rises through zero with an ε₂ under 2, or under 5 if that zero is sharp. The strongest peak of energy loss can lie far higher. Over 8 eV ε₁ often grazes zero, so the plasmon can be many eV wide, and another zero could have counted. Its energy hasn't been tested against measurement."], "structure": {"cell": {"a": 3.95, "b": 13.444, "c": 7.696}, "sites": [["Y", "2a", 0, 0, 0], ["Y", "4d", 0, 0.2042, 0.3904], ["Mg", "2b", 0.5, 0, 0.3408], ["Au", "2a", 0, 0, 0.5819], ["Au", "4e", 0.5, 0.1625, 0.0995], ["In", "4e", 0.5, 0.1297, 0.7209]], "relaxed_in": "r²SCAN", "starting_structure": "a calculated one from the Open Quantum Materials Database"}, "values": {"unscreened_plasma_energy_of_free_electrons_eV": 3.61, "least_unscreened_plasma_energy_over_polarisations_eV": 2.34, "polarisation_of_plasmon_and_onset": "along a", "lowest_plasmon_eV": 11.28, "interband_onset_eV": null, "reflectance_percent": {"450 nm": 51, "550 nm": 54, "633 nm": 59, "650 nm": 60}, "permittivity_at_633_nm": {"ε1": -4.7, "ε2": 22}, "interband_ε2": {"0.5 eV": 26, "0.75 eV": 25, "1 eV": 28, "1.25 eV": 35, "1.5 eV": 28, "2 eV": 20, "3 eV": 14, "5 eV": 6.8}, "plasmonic_quality_−ε1/ε2_at_633_nm": 0.22, "colour_CIELAB": {"L*": 79, "a*": 2, "b*": 4, "C*": 4}, "sunlight_absorbed_by_an_opaque_piece_percent": 42, "daylight_through_a_10_nm_film_percent": 25, "width_of_hyperbolic_range_eV": 0.07, "absorption_of_a_small_sphere_in_water_um2_per_um3": {"400 to 700 nm": 17, "700 to 1350 nm": 4.7}, "mean_interband_ε2_from_800_to_2500_nm": 29}, "ground_state": {"method": "r²SCAN", "program": "dft", "energy_above_hull_meV_per_atom": 0, "magnetic_order": "none"}, "notes_on_the_results": {"notes": ["The free electrons' plasma energy is 3.61 eV (5.3 along a, 2.4 along b and 2.3 along c). The plasmon is given for light polarised along a, where the crystal conducts best. With the transitions between bands, the lowest plasmon lies at 11.28 eV, where that polarisation's ε₁ rises through zero and ε₂, with the free electrons' part, is 1.0.", "Up to 8 eV, the mean ε₂ of the transitions between bands has local peaks of 35 at 1.2 eV and 5.4 at 6.6 eV. For light polarised along a, the ε₂ of the transitions between bands is already over 1 at 0.3 eV, the lowest energy that is looked at, so no onset is given. A clear window, in which it stays under 1 just above the plasmon, is looked for only where the plasmon lies under 5 eV.", "At 633 nm, depending on the polarisation, it reflects 57% along a, 63% along b and 58% along c, a contrast of 5 points by the unrounded values.", "The absorption of a small sphere of it in water has no strong, clear peak between 0.5 and 5 eV, but rises to 74 μm² per μm³ by 5 eV. The sphere's plasmon needs ε₁ near −3.5 and a small ε₂.", "From 0.82 eV to 0.89 eV the crystal is hyperbolic: ε₁ is negative for one polarisation and positive for another, and in both larger in size than ε₂. The loss matters least at 0.88 eV, where ε is −20 + 19i along a, 16 + 37i along b and 27 + 26i along c. Its lower end is set by the positive ε₁, and just beyond it ε is 24 + 25i along c. Its upper end is set by the negative ε₁, and just beyond it ε is −18 + 19i along a."]}, "run_times": {"this_property": ["r²SCAN single point with independent-particle optics (9 atoms, 288 k-points, 73 empty bands, k·p interpolation between the k-points): 75 min on 4 vCPUs (AMD EPYC)."]}}